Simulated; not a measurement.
{"formula": "KS3", "space_group": "P2_1/c", "property": "band gap", "method": {"name": "HSE06, without phonons or spin–orbit coupling, but for the values that name the coupling", "program": "dft", "known_error": "In our tests on 150 semiconductors to which it gave 1 to 4 eV, HSE06 missed the measured gap by 0.3 eV on average, and was up to about 1 eV too narrow in ionic ones."}, "notes": ["HSE06's band edges were sought on its k-mesh, at points where the ground state's bands lie at or near their edges, and where its own levels pointed to a narrower gap. So a place that symmetry doesn't fix is usually taken from those bands, and is only rough.", "Coordinates of k are in the reciprocal axes of the conventional cell."], "structure": {"cell": {"a": 6.413, "b": 11.754, "c": 11.773, "beta": 106.44}, "sites": [["K", "4e", 0.2016, 0.1132, 0.4147], ["K", "4e", 0.2842, 0.6396, 0.4757], ["S", "4e", 0.0246, 0.0838, 0.838], ["S", "4e", 0.1121, 0.1816, 0.7168], ["S", "4e", 0.206, 0.1248, 0.0062], ["S", "4e", 0.2804, 0.6116, 0.0627], ["S", "4e", 0.431, 0.549, 0.2274], ["S", "4e", 0.4422, 0.1231, 0.7238]], "relaxed_in": "r²SCAN+rVV10", "starting_structure": "a calculated one from the Materials Project"}, "values": {"band_gap_eV": 2.56, "gap_type": "indirect", "valence_top_at": "Γ", "conduction_bottom_at": "near k = (0.33, 0, −0.33)", "least_direct_gap_eV": 2.75, "least_direct_gap_at": "near k = (0.2, 0, −0.11)", "band_gap_with_spin_orbit_eV": 2.56}, "ground_state": {"method": "r²SCAN+rVV10", "program": "dft", "energy_above_hull_meV_per_atom": 1, "band_gap_eV": 1.85, "magnetic_order": "none"}, "notes_on_the_results": {"notes": ["Spin–orbit coupling doesn't change the gap in r²SCAN on this structure, and so is taken not to change HSE06's."]}, "run_times": {"this_property": ["HSE06 single point with band energies (32 atoms, 12 k-points, bands at 7 k-points): 38 s on 32 vCPUs (AMD EPYC).", "r²SCAN single point (32 atoms, 12 k-points): 21 s on 4 vCPUs (AMD EPYC).", "r²SCAN single point (32 atoms, 48 k-points): 17 s on 16 vCPUs (AMD EPYC).", "r²SCAN single point with band energies, 3 runs (32 atoms, 12 k-points): from 15 s (bands at 25 k-points) to 21 s (bands at 63 k-points) on 16 vCPUs (AMD EPYC), summing to 52 s.", "r²SCAN+SOC single point with band energies (32 atoms, 12 k-points, with a search for the band edges over many further k-points): 42 s on 16 vCPUs (AMD EPYC).", "Together these used 51 vCPU-minutes.", "Of these, the runs added for a study of the band edges with spin–orbit coupling (methods run: r²SCAN, r²SCAN+SOC) used 31 vCPU-minutes.", "A calculation may also rest on runs that weren't added for it."]}}